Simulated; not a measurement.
{"title": "The residual resistivity of Mo2N (fcc metal with ordered N in half of its octahedral holes) with C on sites of N, 3.1 for each 100 of all its sites, which is 9% of its N sites: a null result", "composition, at.%": {"Mo": 66.7, "N": 30.2, "C": 3.1}, "the perfect crystal": "Mo2N (fcc metal with ordered N in half of its octahedral holes), I4_1/amd (141)", "series": ["The residual resistivity of Mo2N (fcc metal with ordered N in half of its octahedral holes) with C on sites of N", "The residual resistivity of Mo2N (fcc metal with ordered N in half of its octahedral holes) with defects, about 3 for each 100 of all the crystal's sites", "The residual resistivity of nitrides with C on sites of N, about 3 for each 100 of all the crystal's sites"], "method": "The Kubo–Greenwood formula, summed by our own script on the levels and velocities of plane-wave PAW DFT in VASP 6.6.1, in r²SCAN, PBEsol and LDA, all on structures that PBEsol relaxed at 520 eV on 2×2×2 k-points. Each method has one self-consistent run on each cell, on 8 other inequivalent k-points, at 400 eV, with a Gaussian smearing of 0.1 eV and the PBE PAW datasets C, N and Mo. The runs have no spin, and no moments were tried. A periodic cell conducts perfectly by itself, so each one's conductivity, as a mean over directions, was summed with an added scattering rate η of 0.1 to 0.5 eV (a Lorentzian's half width), and fitted to 1/(ρ + aη) + cη. The result is the cells' mean ρ, and the extrapolation is our own. The atoms are at rest, so it leaves out phonons, as well as grain boundaries, surfaces, spin–orbit coupling and localisation beyond the cell.", "structures found by": "Three supercells of different shapes each had 128 Mo and 64 N sites. In each, 6 random N atoms were replaced by C. Each cell was shaken and relaxed on the learned potential PET-MAD, and PBEsol then relaxed its atoms and its cell. The disorder is frozen in, and wasn't annealed. We didn't calculate whether the crystal would hold so much, or would hold it in this form, so a real film may instead have other defects, clusters or a second phase.", "our tests": "We compared about 680 of our results with about 3 defects for each 100 sites, in PBEsol, with the dilute limit by another method and program, which they needn't match exactly. In hosts with ample carriers, about 530 defects with no spin gave a median of 0.99 times that limit, with four fifths between 0.78 and 1.22 times, and all between 0.3 and 2.5. Another 70 weak scatterers, whose limit is under 5 µΩ·cm, gave 0.8 to 2.3 times, and 34 that were run with spin 0.2 to 1.9. In semimetals and other hosts with few carriers, 46 gave 0.1 to 3.3 times. That leaves out the cases that we call unresolved and ten whose guests lay in another place, and no larger amount was compared. The functionals share these errors, so their spread is no bound on them.", "lab check": "This method narrowly passed its lab check on crystals. r²SCAN (or PBEsol, for three with moments) was off by a factor of 1.32 on average, where our limit for passing is 1.35, against the measured residual resistivities of 21 crystals with 2 to 26% of vacancies or solutes. It gave 0.6 to 1.3 times the measured value, but 3.5 times for one nitride whose perfect crystal is unstable. It put in the right order all ten pairs that differ only in amount, and whose measured values differ by over 20%. None had interstitials or exchanged atoms, and none was of NiAl, TiN, Ru, Mo, Rh or Ir.", "doubts": ["Some of these results are doubtful; see the notes after them."], "results": {"r²SCAN": {"the residual resistivity, in µΩ·cm": null, "what the fit gave, which isn't to be taken as the resistivity, µΩ·cm": 9.6, "the same for the perfect crystal, which should give zero, µΩ·cm": 6.6, "states at the Fermi level, per eV and atom": 0.47, "the perfect crystal's states there": 0.51}, "PBEsol": {"the residual resistivity, in µΩ·cm": null, "what the fit gave, which isn't to be taken as the resistivity, µΩ·cm": 10.3, "the same for the perfect crystal, which should give zero, µΩ·cm": 7.0, "states at the Fermi level, per eV and atom": 0.5, "the perfect crystal's states there": 0.54}, "LDA": {"the residual resistivity, in µΩ·cm": null, "what the fit gave, which isn't to be taken as the resistivity, µΩ·cm": 10.3, "the same for the perfect crystal, which should give zero, µΩ·cm": 7.0, "states at the Fermi level, per eV and atom": 0.5, "the perfect crystal's states there": 0.54}}, "each element's rough share of the states at the Fermi level within the atoms' spheres, in r²SCAN, %": {"Mo": 96, "N": 4, "C": 0}, "the relaxed cells, in PBEsol": {"density, g/cm³": 9.57, "the perfect crystal's density, g/cm³": 9.58, "swelling over the perfect crystal with as many sites, % by volume (unsure by 0.5 points or more)": 0.1, "the largest principal strain of any cell against the perfect crystal, at equal volumes, % (unsure by up to 2 points)": 0.7, "rms move of the atoms from their sites, Å": 0.09, "shortest and typical distance from an atom of the first element to the nearest of the second, Å": {"C–C": [2.86, 4.78], "C–N": [2.81, 2.82], "C–Mo": [2.09, 2.09], "N–N": [2.77, 2.78], "N–Mo": [2.09, 2.1], "Mo–Mo": [2.69, 2.75]}}, "the first cell": {"vectors, Å": [[-6.289, -10.502, -4.061], [10.481, -6.302, -4.059], [2.096, -6.295, 12.166]], "atoms, Å": [["C", 2.1, -12.6, -1.97], ["C", 6.27, -18.9, 3.98], ["C", -2.1, -14.7, 3.99], ["C", 0.01, -6.3, 2.09], ["C", 0.01, -12.59, 8.04], ["C", -2.11, -12.6, -1.97], ["N", 2.1, -14.7, -4.16], ["N", 2.07, -18.9, 3.95], ["N", 2.1, -16.8, 6.17], ["N", 4.2, -16.8, -0.11], ["N", 4.2, -14.7, 2.12], ["N", 6.29, -14.7, -4.16], ["N", 6.29, -12.6, -1.93], ["N", 6.29, -16.8, 6.17], ["N", -4.21, -12.6, -0.08], ["N", 6.29, -16.8, -1.94], ["N", -2.09, -10.52, -4.15], ["N", -2.1, -8.38, -1.94], ["N", -2.1, -12.59, 6.14], ["N", 0.0, -12.6, -0.07], ["N", 0.0, -10.52, 2.12], ["N", 2.1, -10.5, -4.16], ["N", 2.09, -8.38, -1.94], ["N", 2.11, -14.7, 3.95], ["N", 2.11, -12.6, 6.16], ["N", 4.21, -12.6, -0.09], ["N", 4.19, -10.51, 2.12], ["N", 6.29, -10.5, -4.16], ["N", 6.28, -8.4, -1.94], ["N", 6.3, -14.68, 3.95], ["N", 6.3, -12.59, 6.17], ["N", 8.39, -12.6, -0.09], ["N", 8.38, -10.5, 2.12], ["N", -2.09, -10.48, 3.95], ["N", 8.39, -14.69, 2.12], ["N", 0.0, -8.4, -0.1], ["N", 0.0, -10.49, 10.23], ["N", 2.09, -10.5, 3.95], ["N", 2.09, -8.4, 6.17], ["N", 4.19, -8.4, -0.1], ["N", 4.21, -6.32, 2.13], ["N", 4.22, -12.6, 8.01], ["N", 2.09, -4.2, -1.92], ["N", 6.28, -10.49, 3.95], ["N", 6.28, -8.4, 6.18], ["N", 8.38, -8.4, -0.1], ["N", 2.1, -16.82, -1.94], ["N", 8.39, -12.6, 8.02], ["N", 6.29, -4.2, -1.93], ["N", 10.47, -10.49, 3.95], ["N", 4.17, -18.9, 2.1], ["N", 0.0, -4.2, -0.1], ["N", -0.03, -2.08, 2.13], ["N", 0.0, -8.37, 8.01], ["N", 10.48, -12.59, 6.18], ["N", 2.11, -6.3, 3.97], ["N", 2.08, -4.2, 6.17], ["N", 4.19, -4.21, -0.09], ["N", 4.19, -8.41, 8.01], ["N", -2.1, -16.8, 6.17], ["N", 6.3, -6.3, 3.96], ["N", 0.01, -14.71, 2.11], ["N", 2.1, -6.31, 12.07], ["N", 4.19, -14.7, -5.99], ["Mo", 2.1, -14.71, -2.06], ["Mo", 4.19, -14.7, -3.89], ["Mo", 4.19, -14.7, 0.01], ["Mo", 2.1, -14.7, 1.86], ["Mo", 2.1, -18.9, 6.06], ["Mo", 4.19, -18.89, 4.2], ["Mo", 2.09, -12.6, -4.06], ["Mo", 0.0, -12.61, -2.17], ["Mo", 4.2, -16.8, 2.0], ["Mo", 6.29, -16.79, 0.16], ["Mo", 6.28, -16.79, 4.07], ["Mo", 4.19, -16.8, 5.91], ["Mo", 6.29, -14.7, -2.05], ["Mo", -2.09, -8.4, 0.16], ["Mo", 8.39, -14.7, 0.02], ["Mo", 6.29, -14.7, 1.85], ["Mo", 4.2, -12.6, -6.09], ["Mo", -2.1, -12.59, 8.24], ["Mo", 6.29, -12.6, -4.04], ["Mo", 4.19, -12.6, -2.19], ["Mo", -4.18, -12.6, 2.02], ["Mo", -2.1, -12.6, 0.12], ["Mo", -2.1, -12.59, 4.05], ["Mo", 6.28, -18.9, 1.89], ["Mo", -2.1, -10.5, -2.06], ["Mo", 0.0, -10.52, -3.89], ["Mo", 0.0, -10.5, 0.01], ["Mo", -2.1, -10.51, 1.85], ["Mo", -2.1, -14.7, 6.08], ["Mo", 0.0, -14.7, 4.21], ["Mo", 0.01, -14.7, 8.13], ["Mo", -4.19, -8.39, -2.21], ["Mo", 0.0, -12.6, 2.02], ["Mo", 2.1, -12.61, 0.12], ["Mo", 2.1, -12.6, 4.06], ["Mo", 0.0, -12.6, 5.95], ["Mo", 2.1, -10.49, -2.06], ["Mo", 4.19, -10.51, -3.89], ["Mo", 4.19, -10.5, 0.01], ["Mo", 2.09, -10.51, 1.85], ["Mo", 2.1, -14.7, 6.06], ["Mo", 4.2, -14.69, 4.22], ["Mo", 2.1, -8.4, -4.04], ["Mo", 0.0, -8.39, -2.2], ["Mo", 4.19, -12.6, 2.02], ["Mo", 6.29, -12.6, 0.16], ["Mo", 6.29, -12.59, 4.07], ["Mo", 4.2, -12.59, 5.91], ["Mo", 6.29, -10.5, -2.05], ["Mo", 8.39, -10.51, -3.9], ["Mo", 8.38, -10.5, 0.01], ["Mo", 6.29, -10.51, 1.86], ["Mo", 6.29, -14.69, 6.06], ["Mo", 8.39, -14.68, 4.22], ["Mo", 6.29, -8.4, -4.04], ["Mo", 4.19, -8.4, -2.2], ["Mo", 8.39, -12.6, 2.01], ["Mo", 0.0, -6.3, 4.18], ["Mo", 10.47, -12.59, 4.07], ["Mo", 8.38, -12.59, 5.92], ["Mo", -2.09, -10.49, 6.06], ["Mo", 0.0, -10.49, 4.22], ["Mo", 0.01, -10.49, 8.13], ["Mo", 8.39, -16.8, 5.9], ["Mo", 0.0, -8.41, 2.0], ["Mo", 2.1, -8.4, 0.16], ["Mo", 2.09, -8.4, 4.07], ["Mo", 0.0, -8.4, 5.91], ["Mo", -2.1, -6.29, -2.03], ["Mo", 2.1, -12.59, 8.26], ["Mo", 0.0, -6.3, 0.0], ["Mo", 8.39, -12.6, -2.19], ["Mo", 2.09, -10.5, 6.06], ["Mo", 4.19, -10.5, 4.22], ["Mo", 4.2, -10.5, 8.13], ["Mo", 2.1, -10.5, 9.97], ["Mo", 4.2, -8.4, 2.01], ["Mo", 6.29, -8.41, 0.16], ["Mo", 6.28, -8.4, 4.07], ["Mo", 4.19, -8.4, 5.92], ["Mo", 2.1, -6.3, -2.05], ["Mo", 6.3, -12.6, 8.27], ["Mo", 4.19, -6.31, 0.02], ["Mo", 2.1, -6.31, 1.87], ["Mo", 6.29, -10.49, 6.06], ["Mo", 8.38, -10.49, 4.22], ["Mo", 8.38, -10.49, 8.13], ["Mo", 4.19, -4.2, -2.19], ["Mo", 8.39, -8.4, 2.0], ["Mo", 10.48, -8.41, 0.16], ["Mo", 4.19, -18.9, 0.0], ["Mo", 2.09, -18.9, 1.86], ["Mo", 6.29, -6.3, -2.05], ["Mo", 10.48, -12.6, 8.27], ["Mo", 8.38, -6.31, 0.02], ["Mo", 6.29, -6.31, 1.86], ["Mo", 10.48, -10.49, 6.06], ["Mo", -4.19, -14.7, 4.21], ["Mo", 6.28, -21.0, 4.07], ["Mo", 2.09, -14.69, -6.26], ["Mo", 0.0, -4.19, 2.0], ["Mo", 2.1, -4.2, 0.18], ["Mo", 2.1, -4.2, 4.07], ["Mo", 10.48, -10.49, 1.85], ["Mo", 10.48, -14.69, 6.06], ["Mo", 2.1, -8.39, 8.27], ["Mo", 0.0, -2.1, 0.02], ["Mo", 8.38, -8.4, -2.2], ["Mo", 2.1, -6.29, 6.08], ["Mo", 4.2, -6.3, 4.22], ["Mo", -2.1, -16.8, 4.08], ["Mo", 2.09, -6.28, 9.97], ["Mo", 4.19, -4.21, 2.01], ["Mo", 0.0, -14.7, -3.89], ["Mo", 0.0, -14.71, 0.01], ["Mo", -2.1, -14.7, 1.89], ["Mo", 4.19, -8.4, 10.12], ["Mo", 6.28, -8.4, 8.28], ["Mo", -2.1, -12.61, -4.06], ["Mo", -4.2, -12.6, -2.18], ["Mo", 0.0, -16.8, 2.01], ["Mo", 2.1, -16.8, 0.16], ["Mo", 2.09, -16.8, 4.07], ["Mo", 0.0, -16.79, 5.91], ["Mo", 4.19, -16.8, -6.11], ["Mo", -4.19, -10.51, -3.89], ["Mo", -4.19, -10.5, 0.01], ["Mo", 4.19, -16.81, -2.2]]}, "notes_on_the_results": {"doubts": ["This method couldn't resolve the resistivity, so none is given. The perfect crystal should give zero, but on average over the functionals it gives over half as much as these cells, as the fit can take low transitions between a crystal's own bands for scattering. A distorted host may truly scatter too.", "Even with no defects, the shaken crystal's atoms ended 0.11 Å (rms) from the sites that another functional gave, so the host is unstable, or its structure depends on the functional. Its own distortion is in these values and in the perfect crystal's.", "Even the perfect crystal changed its shape by 3% as it relaxed, from the one that another functional gave, and so may no longer have the named structure."]}, "run_times": ["relaxations with the learned potential PET-MAD, and not DFT, 4 runs (192 atoms): 38 to 57 s each on 4 vCPUs (AMD EPYC).", "PBEsol relaxation, in VASP, 4 runs (192 atoms): 1,771 to 2,564 s each on 32 vCPUs (AMD EPYC, Intel Xeon).", "r²SCAN single point with optical matrix elements, in VASP, 6 runs (192 atoms): 1,246 to 4,643 s each on 32 vCPUs (AMD EPYC).", "PBEsol single point with optical matrix elements, in VASP, 6 runs (192 atoms): 1,242 to 1,951 s each on 32 vCPUs (AMD EPYC).", "LDA single point with optical matrix elements, in VASP, 6 runs (192 atoms): 1,102 to 1,786 s each on 32 vCPUs (AMD EPYC, Intel Xeon)."]}